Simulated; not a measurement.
{"formula": "Ba3AuN", "space_group": "P2_1/m", "property": "optical response and colour of a metal", "method": {"name": "r²SCAN+rVV10", "program": "dft", "known_error": "In our tests on 21 metals, its reflectance near 633 nm missed the measured one by 4 percentage points in the median, but by 19 to 28 in copper, TiN and AuAl₂, and in an earlier test by 38 in VN."}, "notes": ["The spectrum is that of independent particles, without local fields or spin–orbit coupling. The free electrons' damping isn't calculated, but taken as 0.1 eV. The transitions between bands are smeared by 0.1 eV, and their lifetimes, which would smooth peaks and dips, are left out.", "A reflectance is a flat surface's at normal incidence, and the colour is that of its mirror reflection in daylight. They and ε are means over polarisations. The film is free-standing and has that mean ε, and the sunlight is AM1.5G. The sphere is far smaller than the wavelength, and a value for a range is a mean over photon energy.", "r²SCAN+rVV10 puts the filled d bands of Au too high, so any transitions from them begin too low, in a true metal by some tenths of an eV.", "The lowest plasmon is taken as the first energy at which ε₁ rises through zero with an ε₂ under 2, or under 5 if that zero is sharp. The strongest peak of energy loss can lie far higher."], "caution": "The crystal's structure or ground state is in some doubt; see the notes after the results.", "structure": {"cell": {"a": 7.382, "b": 5.713, "c": 8.964, "beta": 106.31}, "sites": [["Ba", "2e", -0.0195, 0.25, 0.1196], ["Ba", "2e", 0.3436, 0.25, 0.825], ["Ba", "2e", 0.7542, 0.25, 0.6045], ["Au", "2e", 0.4573, 0.25, 0.2362], ["N", "2e", 0.0207, 0.25, 0.8439]], "relaxed_in": "r²SCAN+rVV10", "starting_structure": "a calculated one from the Alexandria database"}, "values": {"unscreened_plasma_energy_of_free_electrons_eV": 1.46, "least_unscreened_plasma_energy_over_polarisations_eV": 1.11, "polarisation_of_plasmon_and_onset": "in the direction in which the crystal conducts best", "lowest_plasmon_eV": 7.78, "interband_onset_eV": null, "reflectance_percent": {"450 nm": 29, "550 nm": 35, "633 nm": 32, "650 nm": 32}, "permittivity_at_633_nm": {"ε1": 1.8, "ε2": 7.1}, "interband_ε2": {"0.5 eV": 34, "0.75 eV": 19, "1 eV": 11, "1.25 eV": 8.8, "1.5 eV": 8.0, "2 eV": 7.1, "3 eV": 4.1, "5 eV": 4.6}, "colour_CIELAB": {"L*": 65, "a*": -4, "b*": 6, "C*": 8}, "sunlight_absorbed_by_an_opaque_piece_percent": 61, "daylight_through_a_10_nm_film_percent": 52, "width_of_hyperbolic_range_eV": 0.0, "absorption_of_a_small_sphere_in_water_um2_per_um3": {"400 to 700 nm": 29, "700 to 1350 nm": 14}, "mean_interband_ε2_from_800_to_2500_nm": 15}, "ground_state": {"method": "r²SCAN+rVV10", "program": "dft", "energy_above_hull_meV_per_atom": 88, "magnetic_order": "none"}, "notes_on_the_results": {"notes": ["The free electrons' plasma energy is 1.46 eV (1.7 along b, 1.5 at 12° from c and 1.1 at 28° from a). The plasmon is given for light polarised in the direction in which the crystal conducts best. That polarisation's ε₁ first rises through zero at 0.15 eV, but with an ε₂ of 118 that is too damped to count as a plasmon. The lowest zero that is sharp, or has little loss, is the plasmon at 7.78 eV.", "Up to 8 eV, the mean ε₂ of the transitions between bands has a local peak of 5.7 at 4.7 eV. For light polarised in the direction in which the crystal conducts best, the ε₂ of the transitions between bands is already over 1 at 0.3 eV, the lowest energy that is looked at, so no onset is given. A clear window, in which it stays under 1 just above the plasmon, is looked for only where the plasmon lies under 5 eV.", "At 633 nm, by axis, ε is −0.53 + 10i at 3° from c, 0.73 + 4.1i along b and 5.3 + 7.3i nearly perpendicular to the bc plane. Depending on the polarisation, the reflectance runs from 24 to 43%, a contrast of 18 points by the unrounded values.", "Between 0.5 and 5 eV, a small sphere of it in water absorbs with its most prominent peak at 3.12 eV, where its cross-section for each volume is 47 μm² per μm³ and ε is −1.6 + 4.2i for the polarisation that absorbs most. By 5 eV that cross-section has risen further, to 62. The sphere's plasmon needs ε₁ near −3.5 and a small ε₂.", "From 0.3 eV, the lowest energy that is looked at, to 1.81 eV, ε₁ is negative for one polarisation and positive for another, and that is the widest of several such stretches. But to count as hyperbolic it has to be larger in size than ε₂ in both, and no such range is 0.05 eV wide. Within that stretch it comes nearest at 1.08 eV, where ε is −9.1 + 10i along b and 6.2 + 12i nearly perpendicular to the ab plane.", "The remaining notes are on the crystal's structure and ground state.", "The crystal's relaxation moved far from the starting structure."]}, "run_times": {"this_property": ["r²SCAN+rVV10 single point with independent-particle optics (10 atoms, 160 k-points, 80-point k-mesh for the optics, 181 bands, k·p interpolation between the k-points): 30 s on 16 vCPUs (AMD EPYC)."]}}